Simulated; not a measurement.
{"formula": "CoNi12Sb3", "space_group": "P4/mmm", "property": "Mössbauer parameters", "of": {"nucleus": "121Sb"}, "method": {"name": "r²SCAN", "program": "dft", "known_error": "These runs use the DFT code's usual PAW data, as the ground state did."}, "notes": ["The parameters are for atoms at rest. Velocities are for the γ ray of 37.13 keV. The coupling is eQVzz, for the ground level's tabulated quadrupole moment Q of −543 mb (Stone, IAEA, INDC(NDS)-0833, 2021). A site's number counts its element's sites in the structure's order.", "The hyperfine field rests on the calculated magnetic order, leaves out its orbital and dipolar parts, and isn't given as a value. At Sb in Pd₂MnSb it was 15% too large (Phys. Rev. C 13, OSTI 7362589).", "Spin–orbit coupling is left out, which can move the gradients at and beside Sb. In our tests it moved some heavy elements' by next to nothing, and Bi's in Bi₂Se₃ by over half.", "The gradients are those of the magnetic state, whose order, uneven filling of the orbitals or slight distortion can give a site a gradient or an asymmetry that the structure's symmetry forbids.", "The remaining notes are on the crystal's structure and ground state.", "r²SCAN puts the magnetic metals Cr, Fe and Co too low in energy beside many of their compounds, so one that has been made can seem unstable, most of all where that element is among its competing phases.", "r²SCAN can give a metal moments that are too large, or that the real one lacks, and can choose the wrong order."], "caution": "The crystal's structure or ground state is in some doubt; see the notes after the results.", "structure": {"cell": {"a": 3.668, "c": 14.397}, "sites": [["Co", "1a", 0, 0, 0], ["Ni", "1c", 0.5, 0.5, 0], ["Ni", "1d", 0.5, 0.5, 0.5], ["Ni", "2h", 0.5, 0.5, 0.2463], ["Ni", "4i", 0, 0.5, 0.1136], ["Ni", "4i", 0, 0.5, 0.3717], ["Sb", "1b", 0, 0, 0.5], ["Sb", "2g", 0, 0, 0.2399]], "relaxed_in": "r²SCAN", "starting_structure": "a calculated one from the Alexandria database"}, "values": {"sites": {"Sb1": {"isomer_shift_mm_per_s": 3.05, "quadrupole_coupling_mm_per_s": -0.34, "Vzz_1e21_V_per_m2": 0.77, "asymmetry": 0, "Vzz_axis": "along c", "contact_hyperfine_field_T": null}, "Sb2": {"isomer_shift_mm_per_s": 3.11, "quadrupole_coupling_mm_per_s": -0.76, "Vzz_1e21_V_per_m2": 1.73, "asymmetry": 0, "Vzz_axis": "along c", "contact_hyperfine_field_T": null}}, "mean_isomer_shift_mm_per_s": 3.09}, "ground_state": {"method": "r²SCAN", "program": "dft", "energy_above_hull_meV_per_atom": 48, "magnetic_order": "ferromagnetic", "kind_of_order_is_decided_in_this_method": false}, "notes_on_the_results": {"notes": ["At Sb1 the calculation gives a contact hyperfine field of −2.4 T, counted as positive along the crystal's net spin moment.", "At Sb2 the calculation gives a contact hyperfine field of +12.2 T, counted as positive along the crystal's net spin moment.", "The isomer shift is against InSb, from the density at the nucleus by a straight line that is fitted to the measured shifts of 16 sites. How well it ranks similar crystals hasn't been tested.", "The remaining notes are on the crystal's structure and ground state.", "The magnetic order is undecided, since the lowest states are too close to rank with confidence."]}, "run_times": {"this_property": ["r²SCAN single point with electric field gradients (16 atoms, 972 k-points, spin-polarised): 49 s on 16 vCPUs (AMD EPYC).", "r²SCAN single point with electric field gradients on a coarser k-mesh as a check (16 atoms, 484 k-points, spin-polarised): 5.3 min on 4 vCPUs (Intel Xeon).", "Together these used 34 vCPU-minutes."]}}